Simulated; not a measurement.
{"formula": "BaInF5", "space_group": "Immm", "property": "effective masses", "method": {"name": "r²SCAN without spin–orbit coupling or phonons, as the bare bands' conductivity masses, averaged over each edge's carriers at 300 K", "program": "The DFT code and BoltzTraP2 26.3.1", "known_error": "In our tests against HSE06 with spin–orbit coupling, r²SCAN's mean masses were 8% off for the electrons of 12 semiconductors and 13% off for the holes of nine, which were mostly too light."}, "notes": ["A carrier's mass is the harmonic mean over directions.", "The distance to the next band is the least at one k-point, among the states within 0.1 eV of the edge.", "Values are capped at 50 mₑ. A heavier mass is only rough, and the interpolation's noise can make it far too light.", "Coordinates of k are in the reciprocal axes of the conventional cell.", "The remaining notes are on the crystal's structure and ground state.", "The gap of a halide in r²SCAN is typically 25 to 35% too narrow, by our tests."], "caution": "The crystal's structure or ground state is in some doubt; see the notes after the results.", "values": {"electron_mass_mₑ": 0.63, "electron_masses_by_direction_mₑ": {"along a": 0.58, "along c": 0.64, "along b": 0.68}, "electron_density_of_states_mass_mₑ": 0.62, "effective_density_of_conduction_states_at_300_K_per_cm3": 1.2e+19, "conduction_bottom_at": "Γ", "distance_to_the_next_conduction_band_eV": 2.91, "hole_mass_mₑ": 1.5, "hole_masses_by_direction_mₑ": {"along c": 0.61, "along a": 2.9, "along b": "over 50"}, "hole_density_of_states_mass_mₑ": 5.7, "effective_density_of_valence_states_at_300_K_per_cm3": 3.4e+20, "valence_top_at": "zone-boundary point k = (0.5, 0, 0.5)", "distance_to_the_next_valence_band_eV": 0.09}, "structure": {"cell": {"a": 4.28, "b": 7.23, "c": 9.12}, "sites": [["Ba", "2a", 0, 0, 0], ["In", "2c", 0.5, 0.5, 0], ["F", "2d", 0.5, 0, 0.5], ["F", "4h", 0, 0.2887, 0.5], ["F", "4i", 0, 0, 0.2775]], "relaxed_in": "r²SCAN", "starting_structure": "a calculated one from the Alexandria database"}, "ground_state": {"method": "r²SCAN", "program": "dft", "energy_above_hull_meV_per_atom": 81, "magnetic_order": "none"}, "notes_on_the_results": {"notes": ["Holes, whose edge lies at the zone-boundary point k = (0.5, 0, 0.5): 0.61 mₑ along c, 2.88 along a and over 260 along b, with a harmonic mean of 1.50. Their density-of-states mass, with all bands and valleys, is 5.67 mₑ. At the edge's own wavevector, the next band lies 0.19 eV lower. Among the states within 0.1 eV of the edge, that vertical distance falls to about 0.09 eV.", "The remaining notes are on the crystal's structure and ground state.", "Another structure of this formula, one from the Materials Project in space group P2_1/c, lies 60 meV per atom below the crystal."]}, "run_times": {"this_property": ["r²SCAN single point with band energies (7 atoms, 72 k-points, bands at 71 k-points): 10 s on 4 vCPUs (AMD EPYC).", "r²SCAN single point with band energies, 4 runs (7 atoms, 72 k-points): from 4 s (bands at 260 k-points) to 7 s (bands at 291 k-points) on 16 vCPUs (AMD EPYC), summing to 23 s.", "BoltzTraP2, band interpolation and Boltzmann transport (7 atoms, 6 bands, 582 irreducible k-points): 8 s on 4 vCPUs (Intel Xeon).", "Together these used 7.3 vCPU-minutes."]}}